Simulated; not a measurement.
{"formula": "KCrF3", "space_group": "C2/m", "property": "lattice thermal conductivity", "of": {"temperature_K": 600}, "method": {"name": "the phonons' Boltzmann equation with three-phonon, four-phonon and isotope scattering but none by spins, and wave-like tunnelling between branches, on forces from r²SCAN+U", "program": "The DFT code, phono3py 4.13 and FourPhonon 1.3, with our own scripts for the force constants", "known_error": "In our tests near 300 K, some in PBEsol, crystals that were too anharmonic for this method or had imaginary modes came out at 0.3 to 4 times the measured value."}, "notes": ["The forces are those of the antiferromagnetic state that was calculated, at 0 K. Heat that the spins carry is left out, and so is their scattering of phonons. That scattering would lower the lattice's part, above all where the spins are disordered. In our test at 300 K, MnF₂, MnO and MnTe, and NiO and Fe₂O₃ with a U, came out at 0.7 to 1.4 times their measured conductivities, but Cr₂O₃ at 3.4 times.", "An element's sites are numbered in the order in which the structure lists them.", "Wavevectors q are in the reciprocal axes of the conventional cell.", "The remaining notes are on the crystal's structure and ground state.", "In our tests on five chlorides and bromides, the gap in r²SCAN with a U was up to 1.5 eV too narrow. We have tested no fluoride, whose gap may be several eV too narrow.", "r²SCAN+U can choose the wrong magnetic order, or give one to a crystal that really has none."], "caution": "Some of these results are doubtful; see the notes after them.", "values": {"conductivity_W_per_m_K": null}, "structure": {"cell": {"a": 7.893, "b": 8.657, "c": 5.813, "beta": 132.88}, "sites": [["K", "4g", 0, 0.2477, 0], ["Cr", "2c", 0, 0, 0.5], ["Cr", "2d", 0, 0.5, 0.5], ["F", "4h", 0, 0.2278, 0.5], ["F", "4i", 0.2071, 0, 0.4138], ["F", "4i", 0.3127, 0, 0.0447]], "relaxed_in": "r²SCAN+U (U = 1 eV on Cr)", "starting_structure": "a measured one from the Crystallography Open Database"}, "ground_state": {"method": "r²SCAN+U", "program": "dft", "energy_above_hull_meV_per_atom": 43, "magnetic_order": "antiferromagnetic"}, "notes_on_the_results": {"notes": ["The conductivity isn't settled, since in displacements as large as thermal motion's at 600 K the cubic forces are 35.5% of the harmonic ones, and we trust force constants of the lattice at rest only up to 30%. The fitted force constants give no imaginary phonon.", "Its phonons' widths are on average 32.5% of their frequencies, counting none as over 100%, where we trust this perturbation theory only up to 8%. Without four-phonon scattering, whose calculated rates are unsure once they are so high, the mean width would be 14.4%. The solution itself came to 0.79 W/(m K), as a mean over directions. That and the figures below may be far off, and count as no values. In our tests, crystals that were too anharmonic mostly came out at 0.4 to 0.9 times their measured conductivities, but CuI at 4 times. The force constants were fitted to the forces in 70 randomly displaced supercells, with Born charges found by perturbation theory with PBEsol+U, on the crystal as relaxed in that, with a U of 2.8 eV on Cr.", "By direction, the solution came to 1.06 W/(m K) along a, 0.67 along b and 0.87 along c, and its principal values are 0.64, 0.67 and 1.06. The lowest lies 4° from the normal to a and b.", "The heat capacity is 2.76 MJ/(m³ K). In displacements as large as classical thermal motion's, the cubic forces are 35% of the harmonic ones. The strongest bonds set that figure, which says little of a loosely held atom. Over all the modes, most of which carry little heat, the phonons' widths are on average 32.5% of their frequencies, and would be 14.4% without four-phonon scattering. Four-phonon collisions make 40% of the scattering of those that carry the heat.", "Half of the heat is carried by phonons below 126 cm⁻¹, and nine tenths below 446, in a spectrum that reaches 574. Half is carried by free paths of over 0.45 nm, in modes that hold 4.6% of the heat capacity. Half is carried by phonons that are faster than 2.3 km/s, and half by those that live longer than 0.14 ps. These medians follow whichever modes still carry the heat, so more scattering can raise them.", "By frequency, in steps of 100 cm⁻¹ from zero, the shares of the heat are 46, 10, 16, 15, 7 and 5%. By branch, counted from the lowest at each wavevector, the first 6 carry 13, 19, 8, 2, 3 and 1%, and the other 24 together 53%.", "These are the 8 modes with the largest shares of the heat on this mesh of 882 wavevectors, each with its number of equivalent wavevectors, its frequency, speed and lifetime, and their joint share: branch 3 at q = (0, 1/7, 0), ×2, 28 cm⁻¹, 4.9 km/s, 3.3 ps, 2.7%; branch 3 at q = (0, 0, 1/9), ×2, 40 cm⁻¹, 4.5 km/s, 1.4 ps, 1.4%; branch 2 at q = (1/7, 0, −1/7), ×2, 23 cm⁻¹, 2.9 km/s, 3.1 ps, 1.4%; branch 2 at q = (0, 1/7, 0), ×2, 13 cm⁻¹, 2.4 km/s, 5.8 ps, 1.1%; branch 2 at q = (1/7, 0, −2/63), ×2, 19 cm⁻¹, 2.9 km/s, 2.8 ps, 1.1%; branch 2 at q = (1/7, 1/7, −2/63), ×4, 23 cm⁻¹, 2.7 km/s, 1.9 ps, 1.0%; branch 2 at q = (1/7, 1/7, −1/7), ×4, 27 cm⁻¹, 2.6 km/s, 1.7 ps, 0.9%; branch 2 at q = (0, 1/7, 1/9), ×4, 27 cm⁻¹, 2.5 km/s, 1.6 ps, 0.9%. The modes nearest Γ also stand for the longer waves that the mesh misses, so their shares, and those of the lowest frequencies, depend on the mesh. The four-phonon rates are sampled at random, so the lifetime and share of a mode that is scattered mostly that way can be far off.", "It would be 31% higher without four-phonon scattering, the same with one isotope of each element, and 1% lower by relaxation times, which treat every collision as resisting the flow. Tunnelling between modes gives 66% of it, or 0.52 W/(m K), which is left out of the shares of the heat above. Our own correction for the longest sound waves, which phono3py's mesh samples poorly, gives 2% of the conductivity. In grains of 100 nm, whose walls scatter every phonon, it is 0.78 W/(m K), or 99% as much. That includes 0.52 W/(m K) of tunnelling, which was calculated again with the walls' scattering added to the modes' widths. Of the heat in those grains, tunnelling aside, half is carried below 130 cm⁻¹ and nine tenths below 449, and the lowest three branches carry 39%. With tunnelling, the conductivity within such a grain is 1.05 W/(m K) along a, 0.66 along b and 0.86 along c. Tunnelling isn't calculated again for the mean values without four-phonon scattering and with one isotope of each element, but is held at 0.52 W/(m K).", "By the fitted force constants, the lowest optical mode at Γ is 46 cm⁻¹, with 97% of its kinetic energy on F (49% on F2 and 48% on F1); and the lowest mode of the waves that double the cell, at q = (1/2, 1/2, 1/2), is 36 cm⁻¹, with 61% of its kinetic energy on F (34% on F3 and 19% on F2), 25% on K and 14% on Cr (14% on Cr1). Under 40 cm⁻¹ the fit can be off by tens of cm⁻¹, and can hide a weak instability. A mode can be low because its atoms are heavy, so these shares needn't show which atom is held most loosely.", "At 600 K its phonons are strongly damped. Heat then also shifts their frequencies, which is left out, and can change the value by a third or more.", "A separate calculation of its harmonic spectrum, by frozen waves, found no imaginary mode at its own wavevectors.", "The remaining notes are on the crystal's structure and ground state.", "The lowest calculated mixture of competing phases rests on the fitted energy of Cr, with which that metal's compounds are usually off by 0.1 eV for each of its atoms, and seldom by over 0.3. Alloys and other metal-rich compounds of Cr are left out in r²SCAN+U, and one of them might lower the mixture."]}, "run_times": {"this_property": ["Drawing of randomly displaced supercells: 2 s on 4 vCPUs (AMD EPYC).", "r²SCAN+U single point, 74 runs (spin-polarised): from 13 s (60 atoms, 4 k-points) to 78 s (100 atoms, 2×2×2 k-mesh) on 16 vCPUs (AMD EPYC), summing to 36 min.", "PBEsol+U single point, 4 runs (20 atoms, spin-polarised): from 10 s (24 k-points, light settings) to 18 s (32 k-points) on 4 vCPUs (AMD EPYC), summing to 53 s.", "PBEsol+U single point (20 atoms, 144 k-points, spin-polarised): 13 s on 16 vCPUs (AMD EPYC).", "PBEsol+U search for the lowest filling of the orbitals, 2 runs (20 atoms, 8 k-points, spin-polarised, light settings): 9 to 11 s each on 4 vCPUs (AMD EPYC).", "PBEsol+U relaxation (20 atoms, 32 k-points, spin-polarised, 5 steps): 11 s on 16 vCPUs (AMD EPYC).", "PBEsol+U single point with band energies, 3 runs (20 atoms, 144 k-points, spin-polarised): from 11 s (bands at 25 k-points) to 22 s (bands at 77 k-points) on 16 vCPUs (AMD EPYC), summing to 47 s.", "PBEsol+U DFPT permittivity and Born charges with their ground state (20 atoms, 60 k-points, further k-points of its own for the field's response, spin-polarised): 35 s on 16 vCPUs (AMD EPYC).", "phono3py and FourPhonon, phonon Boltzmann transport with three-phonon scattering and randomly sampled four-phonon processes, after a fit of force constants to given forces (10 atoms, 882 three-phonon q-points): 5.8 min on 16 vCPUs (AMD EPYC).", "Together these used 12 vCPU-hours."]}}